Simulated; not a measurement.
{"formula": "Ba2SrWO6", "space_group": "C2/m", "property": "point defect", "of": {"defect": "F on O's site", "site": ["O", "4i", 0.2815, 0, 0.2089]}, "method": {"name": "HSE06 supercell at one k-point, with the atoms held where r²SCAN left them after a search in PBEsol, and corrected for its size", "program": "VASP 6.6.1, with our DFT code for the band gap and the permittivities, and pydefect 0.10.1 for the correction"}, "notes": ["Only the nearest neighbours are listed, so longer bonds may be left out.", "In such a compound of W, HSE06's gap may be too wide as well as too narrow, and the levels' depths err with it.", "The remaining notes are on the crystal's structure and ground state.", "In a wide-gap oxide of Ti, V, Nb, Ta, Mo or W, the gap in r²SCAN is typically 0 to 15% below the measured edge of absorption, by our tests."], "caution": "Some of these results are doubtful; see the notes after them.", "values": {"host_band_gap_eV": 4.3, "stable_charges": [1, 0], "further_charges_may_be_stable": true, "transition_levels": [{"charges": "+1/0", "above_valence_band_eV": null, "below_conduction_band_eV": null}]}, "structure": {"cell": {"a": 10.444, "b": 6.036, "c": 6.138, "beta": 125.03}, "sites": [["Ba", "4i", 0.2477, 0, 0.7409], ["Sr", "2a", 0, 0, 0], ["W", "2d", 0, 0.5, 0.5], ["O", "4i", 0.2815, 0, 0.2089], ["O", "8j", 0.0404, 0.2749, 0.3233]], "relaxed_in": "r²SCAN", "starting_structure": "a calculated one from the Materials Project"}, "ground_state": {"method": "r²SCAN", "program": "our DFT code", "energy_above_hull_meV_per_atom": 0, "magnetic_order": "none"}, "notes_on_the_results": {"notes": ["Charges from +1 to −1 were calculated, in a supercell of 60 atoms whose images lie 10.4 Å apart. There, at one mean-value k-point, away from Γ, VASP relaxed ten defect structures with PBEsol, and then, with r²SCAN, the best at each charge that the defect held. A relaxation stops, often at its first step in the second functional, once it is predicted to gain under 4 meV more in the first or 8 meV in the second, and that gain is counted. One that runs out of steps may have up to 50 meV left. The size correction (after Kumagai and Oba) uses a static permittivity of 19 to 31 by axis. Of two sites it is on the one that is lowest at a charge of +1, by 0.05 eV in PBEsol. Its other charges were started only there, and on another site its levels may differ.", "VASP then ran HSE06 on two of the defect's structures and on the perfect cell, with the atoms held. Those are the states that were stable in r²SCAN or might become so, and the hybrid hasn't tested any other charge. The valence-band top is the perfect cell's highest level, moved by r²SCAN's step from its k-point to the true top, and the gap of 4.3 eV is HSE06's by our DFT code. These values leave out spin–orbit coupling, which narrows the ground state's gap by 0.02 eV.", "As the Fermi level rises through the gap, the defect's charge goes from +1 to 0. (+1/0) isn't settled: at a charge of 0, the study in r²SCAN, with self-interaction taken out, traps its electron, and the hybrid binds it less than that study does, and by under 0.6 eV if at all, on a structure from that study. It isn't known whether the defect can turn negative.", "Counting from the valence-band top, the study from r²SCAN's energies, in the same gap, has (+1/0) at 3.75 eV. That study's energy at a charge of 0 isn't plain r²SCAN's, whose self-interaction tends to spread a carrier. The trapped electron's energy is taken from its orbital, as calculated in the same structure without that carrier.", "At a charge of +1, it has 1 W at 2.23 Å, 1 Sr at 2.39 Å, 3 Ba at 2.67 to 3.14 Å and 4 O at 2.71 Å, where O had 1 W at 1.93 Å, 1 Sr at 2.44 Å, 3 Ba at 2.69 to 3.07 Å and 4 O at 2.73 Å.", "With self-interaction taken out, the study in r²SCAN traps an electron 0.55 eV from the conduction-band bottom, at a charge of 0. Methods can differ by half an eV or more on such a carrier, even on one structure.", "At a charge of −1 the extra electrons spread widely from each of the search's usual starting structures that settled in PBEsol, whose conduction band lies too low. A DX centre isn't ruled out.", "These further numbers aren't settled. A state at a charge of 0 isn't counted, since a carrier is bound less than in r²SCAN with its self-interaction taken out. If it is counted, then by HSE06's own states, at +1 and 0, (+1/0) lies 0.16 eV below the conduction-band bottom.", "No starting structure put a second electron into the first one's distortion, so a state with two may lie lower than any here, which would deepen its level or add one."], "on_the_method": {"known_error": "Twenty donors' levels were 0.13 eV from measured ones on average, but the eight deeper than 0.1 eV were 0.3 off and the worst 1.2."}}, "run_times": {"this_property": ["Our DFT code, r²SCAN single point (10 atoms, 4×4×4 k-mesh): 9 s on 4 vCPUs (AMD EPYC).", "Our DFT code, HSE06 single point with band energies (10 atoms, 3×3×3 k-mesh, bands at 5 k-points): 32 s on 16 vCPUs (AMD EPYC).", "Our DFT code, r²SCAN single point with band energies (10 atoms, 5×5×5 k-mesh, bands at 4 k-points): 13 s on 4 vCPUs (AMD EPYC).", "Our DFT code, r²SCAN DFPT Γ-point phonons, permittivity and Born charges with their ground state (10 atoms, 4×4×4 k-mesh, further k-points of its own for the field's response): 24 s on 16 vCPUs (AMD EPYC).", "pydefect, finite-size charge corrections, 13 runs: 2 to 3 s each on 4 vCPUs, summing to 27 s.", "Its runs, timed or not, include those on the perfect crystal, and the semilocal search for the defect's structures."]}}